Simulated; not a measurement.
{"formula": "SrGdAuTe3", "space_group": "Cmcm", "property": "magnetic ground state among collinear orders", "method": {"name": "r²SCAN+rVV10", "program": "dft", "known_error": "On compounds whose moments are Gd's in our tests, it told rightly whether a magnet has a net moment or is an antiferromagnet in 74 of 88, and gave a net moment to 14 of the 68 antiferromagnets. Its competing phases and elements may have used any of our builds. Put on one zero, their energies agreed within 0.13 meV per atom in nine of ten, but about one magnetic run in fifty ended in another state."}, "notes": ["The moments are spins alone, and a site's is that within a sphere whose radius is about 0.4 of its atom's shortest bond.", "The values with spin–orbit coupling rest on a further run, with no atom moved and the spins started along c. All the others leave it out.", "Without spin–orbit coupling, a narrow gap in r²SCAN+rVV10 of a compound of Sb, Te, Hg or Tl can be too wide as well as too narrow.", "With spin–orbit coupling a gap in r²SCAN+rVV10 is usually too narrow, so it needn't be nearer the real one than the gap without."], "caution": "Some of these results are doubtful; see the notes after them.", "structure": {"cell": {"a": 4.373, "b": 14.658, "c": 11.388}, "sites": [["Sr", "4c", 0, 0.2371, 0.25], ["Gd", "4a", 0, 0, 0], ["Au", "4c", 0, 0.5325, 0.25], ["Te", "4c", 0, 0.9119, 0.25], ["Te", "8f", 0, 0.3549, 0.5567]], "relaxed_in": "r²SCAN+rVV10", "starting_structure": "a calculated one from the Alexandria database"}, "values": {"magnetic_order": "antiferromagnetic", "kind_of_order_is_decided_in_this_method": false, "net_moment_μB_per_formula_unit": 0.0, "site_moments_μB": {"Gd": [7.02, -7.02]}, "with_spin_orbit": {"sizes_of_spin_moments_μB": {"Gd": 7.0}}, "without_it_on_the_same_k_points": {"sizes_of_spin_moments_μB": {"Gd": 7.02}}, "list_of_orders": [{"order": "spins opposed in none of the Gd–Gd pairs at 4.37 Å, half at 5.69 Å and all at 7.65 Å", "energy_meV_per_magnetic_atom": -0.3}, {"order": "the ground state's order (spins opposed in none of the Gd–Gd pairs at 4.37 Å, all at 5.69 Å and none at 7.65 Å)", "energy_meV_per_magnetic_atom": -0.3}, {"order": "spins opposed in none of the Gd–Gd pairs at 4.37 Å, all at 5.69 Å and all at 7.65 Å", "energy_meV_per_magnetic_atom": -0.3}, {"order": "spins opposed in none of the Gd–Gd pairs at 4.37 Å, none at 5.69 Å and all at 7.65 Å", "energy_meV_per_magnetic_atom": -0.2}, {"order": "spins opposed in all of the Gd–Gd pairs at 4.37 Å, none at 5.69 Å and half at 7.65 Å", "energy_meV_per_magnetic_atom": -0.2}, {"order": "parallel spins", "energy_meV_per_magnetic_atom": 0}]}, "ground_state": {"method": "r²SCAN+rVV10", "program": "dft", "energy_above_hull_meV_per_atom": 4}, "notes_on_the_results": {"notes": ["By their coarse meshes of k-points, the list's energies can be several meV off.", "The lowest orders that were compared lie within 1 meV per magnetic atom of each other, so in this method the crystal would order only below about 10 K, if at all, unless other pairs of spins couple more strongly.", "The magnetic order is undecided, since the lowest states are too close to rank with confidence. One of them has a net moment of 7.0 μB per formula unit, and the values are for another. Spins are parallel out to 4.37 Å, and opposed in all of the Gd–Gd pairs at 5.69 Å and in all at 7.18 Å. The spins form alternating (001) layers, 5.7 Å apart.", "This is the lowest state found from nine collinear starts. The list's distances and energies, per Gd, are from rougher runs with fewer k-points, on the structure relaxed from parallel spins. With the full k-points, and relaxed only where that promised a gain, this state lies 0.2 meV per Gd below parallel spins. Relaxing this order promised next to no gain, so its structure is the one to which the parallel start relaxed. The gap depends on the order: in r²SCAN+rVV10 and on the same k-points, another state, with a net moment of 7.0 μB per formula unit, has a gap that is 0.17 eV narrower. In the rougher runs, an opposed order at +0.4 meV per Gd has a gap in r²SCAN+rVV10 that is 0.29 eV wider than parallel spins'. The list leaves out further states, from −0.1 up."]}}